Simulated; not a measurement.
{"film": "amorphous La₂Hf₂O₇", "guest": "Ta", "charge": "+5", "method": "Plane-wave PAW DFT in our DFT code, at Γ, in fixed periodic cells with one added atom of the guest. Many starts were proposed by a learned potential, and r²SCAN found every structure here, with a cutoff of 330 eV, coarse grids and a held total spin. Energies are single points at those structures, with a free spin and the program's search for lower electronic states, in r²SCAN, r²SCAN+rVV10 and PBEsol at 570 eV, and in HSE06 and DD-PBE0 at 510 eV. (The cutoffs are smooth, and the program's warnings quote their upper ends, 10% higher.) Another method may prefer another site, spin or path than r²SCAN's. DD-PBE0 is PBE0 with 1/ε∞ of exact exchange, here 0.24. A full shell with a wide gap was tested for a magnetic state only in r²SCAN. There is no spin–orbit coupling, and no thermal or zero-point term. A cell's highest filled and lowest empty Kohn–Sham levels are given where they lie at the guest, shifted for its images, which can put them outside the gap.", "cells": "The film is modelled by 6 periodic cells, with no surface, which were chosen from 8 for a low energy and a wide gap. First the learned potential PET-MAD-S 1.6 quenched them from the melt at a median rate of about 80 K/ps, with springs to keep hot anions from pairing. r²SCAN, in an earlier build of our DFT code, then aged each by keeping whichever of over 100 local disturbances lowered it, and r²SCAN+rVV10 relaxed it to zero stress. This record uses 2 of them.", "check_against_measurements": "This film and charge haven't been checked. In the method's main check, which it missed, singly charged ions' barriers in SiO₂ and As₂Se₃ were about a quarter too low. Six looser comparisons were from 56% too low to 31% too high, and four disputed or doubtful measurements were missed by factors of 2 to 9.", "known_errors": "Cells' barriers scatter by a median 21% of their mean. A missed chain leaves a barrier too high, and a missed site too low. Searched twice as hard from another seed, 11 barriers under 2.8 eV moved by a mean of 7% (37% at worst). Higher ones are usually too high: 11 moved by a mean of 12% (39% at worst), mostly downwards. The RPA, at r²SCAN's structures, differed from 113 full shells' barriers by a mean of 4%, and VASP's r²SCAN from 14 barriers by 1%. In cells four times as large, 9 barriers at charge +1 moved by a mean of 1.4%, and 3 other saddles weren't found again. Real films have rarer and deeper traps, and other defects, than a few small cells do.", "film_alone": {"atoms_in_a_cell": {"Hf": 20, "La": 20, "O": 70}, "density_g_per_cm3": 7.73, "r²SCAN_permittivity_at_Γ_as_a_median_of_three_cells": {"static": 21.91, "optical": 4.13}, "gap_at_Γ_eV": {"r²SCAN": 4.1, "r²SCAN+rVV10": 4.03, "PBEsol": 3.6, "HSE06": 5.19, "DD-PBE0": 5.84}}, "definitions": "A cell's barrier is the highest top on the lowest chain of hops found that takes the guest from its lowest site to a site at least 10 Å away, and counts from the lowest site. The search, in r²SCAN, pulled the guest from the low sites in many directions, ran elastic bands between some of them, converged the saddles that mattered, and relaxed to both sides of each. The other methods were run only at the first site and r²SCAN's one or two highest tops, so they can miss their own highest. It's that atom's own barrier, with no field and no other defect. The charge is the whole cell's, and the barrier has no correction for its images. The film's strain energy is that of its atoms as they stand, with the guest taken away, over the untouched film. Its lasting change compares the last site with the first, each emptied and relaxed. Two of the film's atoms count as bonded up to 0.33 Å over their covalent radii's sum, unless both are Si, Ge, B or P and they share two or more N, O or C neighbours. A bond is listed as broken or made only if their distance also changes by over 0.5 Å, and a metal's contacts with metals, Si or Ge aren't listed.", "this_charge's_mean_energy_over_the_stablest_at_mid-gap_eV": {"r²SCAN": 0.0, "HSE06": 0.0}, "mean_barrier_eV": {"r²SCAN": 6.35, "r²SCAN+rVV10": 6.33, "PBEsol": 5.86, "HSE06": 6.55, "DD-PBE0": 6.56}, "methods_spread_percent_of_r²SCAN's": 11, "methods_agree_on_the_cells'_order": true, "rates": {"about": "log₁₀ of the rate a second of such a move, from each method's mean barrier, with an assumed prefactor of 10¹³ a second, no field, and the film and the charge unchanged. An error of 0.2 eV is 1.5 powers of ten at 400 °C.", "100 °C": {"r²SCAN": -72.8, "r²SCAN+rVV10": -72.5, "PBEsol": -66.1, "HSE06": -75.5, "DD-PBE0": -75.6, "r²SCAN's_slowest_and_fastest_cells": [-88.0, -57.6]}, "400 °C": {"r²SCAN": -34.5, "r²SCAN+rVV10": -34.4, "PBEsol": -30.9, "HSE06": -36.0, "DD-PBE0": -36.1, "r²SCAN's_slowest_and_fastest_cells": [-43.0, -26.1]}}, "by_cell": {"cell 1": {"search": "177 pulls and 13 bands met 166 sites and 9 converged saddles, in 11,204 force calls, of which the last 5,985 gained little or nothing.", "barrier_eV": {"r²SCAN": 5.23, "r²SCAN+rVV10": 5.21, "PBEsol": 5.07, "HSE06": 5.56, "DD-PBE0": 5.56, "RPA on r²SCAN's orbitals, at Γ only, with a screening cutoff of 400 eV": 5.62}, "r²SCAN": {"lowest_site": {"film's_bonds_changed": {"broken": {"Hf–O": 2, "La–O": 5}, "made": {"La–O": 6}}, "neighbours_Å": "O 1.89, O 1.96, O 1.97, O 2.01, O 2.03, O 2.13", "guest's_Bader_charge_e": 2.97, "cell's_moment_μB": 0, "lowest_empty_level": {"over_the_film's_valence_edge_eV": 3.26, "share_on_the_guest": 0.27}, "film's_strain_energy_eV": 13.54, "atoms_within_3.6_Å_of_the_guest_xyz": "O 1.30 -1.36 -0.19; O 0.75 1.47 -1.06; O -1.32 -1.25 0.77; O 1.14 0.48 1.59; O -1.31 -0.15 -1.55; O -1.45 1.40 0.70; Hf -2.90 -0.38 -0.28; Hf 2.91 -0.61 1.19; La 0.93 2.91 1.24; O 3.36 0.09 -0.69; La 0.42 -3.16 -1.48"}, "highest_top": {"distance_from_the_lowest_site_Å": 4.0, "film's_bonds_changed_since_then": {"broken": {"Hf–O": 3, "La–O": 4}, "made": {"Hf–O": 4, "La–O": 4}}, "neighbours_Å": "O 1.84, O 1.90, O 1.91, O 1.93, O 2.26, O 2.71", "guest's_Bader_charge_e": 2.83, "cell's_moment_μB": 0, "lowest_empty_level": {"over_the_film's_valence_edge_eV": 2.73, "share_on_the_guest": 0.36}, "film's_strain_energy_eV": 15.52, "atoms_within_3.6_Å_of_the_guest_xyz": "O 0.33 -1.50 1.02; O 1.64 0.38 -0.87; O -1.69 -0.59 -0.68; O 0.06 1.14 1.56; O -0.72 1.88 -1.03; O 0.14 -1.06 -2.49; Hf -1.19 0.47 -2.56; La 2.84 -0.01 1.37; Hf -0.11 3.19 0.61; La -2.43 -1.89 1.38; O 1.98 2.75 0.09"}, "hops": [{"top_eV": 3.65, "top_is": "the highest point of a pull or a band, as no saddle converged", "neighbours_at_the_top_Å": "O 1.81, O 1.86, O 1.86, O 1.90, O 2.54", "next_site_eV": 1.22, "neighbours_there_Å": "O 1.87, O 1.92, O 1.94, O 2.01, O 2.17, O 2.24", "guest_moves_Å": 1.9, "film's_largest_move_Å": 1.0, "lesser_sites_passed": 1}, {"top_eV": 5.23, "neighbours_at_the_top_Å": "O 1.84, O 1.90, O 1.91, O 1.93, O 2.26, O 2.71", "next_site_eV": 3.89, "neighbours_there_Å": "O 1.83, O 1.89, O 1.90, O 1.98, O 2.04", "guest_moves_Å": 2.9, "film's_largest_move_Å": 2.7, "lesser_sites_passed": 4}, {"top_eV": 4.56, "neighbours_at_the_top_Å": "O 1.84, O 1.84, O 1.86, O 1.91, O 2.67", "next_site_eV": 0.96, "neighbours_there_Å": "O 1.84, O 1.86, O 1.87, O 1.91, O 2.58", "guest_moves_Å": 2.1, "film's_largest_move_Å": 1.8, "lesser_sites_passed": 1}, {"top_eV": 3.0, "neighbours_at_the_top_Å": "O 1.86, O 1.90, O 1.90, O 1.94, O 2.12, O 2.73", "next_site_eV": 1.59, "neighbours_there_Å": "O 1.83, O 1.91, O 1.92, O 2.05, O 2.10, O 2.24", "guest_moves_Å": 2.4, "film's_largest_move_Å": 1.4, "lesser_sites_passed": 3}, {"top_eV": 3.5, "neighbours_at_the_top_Å": "O 1.82, O 1.93, O 1.95, O 1.95, O 2.01, O 2.77", "next_site_eV": 2.14, "neighbours_there_Å": "O 1.86, O 1.96, O 1.98, O 2.06, O 2.08, O 2.09", "guest_moves_Å": 1.7, "film's_largest_move_Å": 1.2, "lesser_sites_passed": 2}, {"top_eV": 3.59, "neighbours_at_the_top_Å": "O 1.91, O 1.94, O 1.95, O 1.96, O 2.00, O 2.14", "next_site_eV": 2.86, "neighbours_there_Å": "O 1.85, O 1.85, O 1.94, O 1.98, O 2.00", "guest_moves_Å": 1.6, "film's_largest_move_Å": 1.9, "lesser_sites_passed": 4}], "film's_bonds_changed_at_the_end": {"broken": {"Hf–O": 4, "La–O": 8}, "made": {"Hf–O": 4, "La–O": 8}}, "lasting_change_in_the_film_eV": 0.0}}, "cell 2": {"search": "254 pulls and 12 bands met 237 sites and 13 converged saddles, in 18,571 force calls, of which the last 6,262 gained little or nothing.", "barrier_eV": {"r²SCAN": 7.48, "r²SCAN+rVV10": 7.44, "PBEsol": 6.65, "HSE06": 7.55, "DD-PBE0": 7.56}, "r²SCAN": {"lowest_site": {"film's_bonds_changed": {"broken": {"Hf–O": 8, "La–O": 13}, "made": {"Hf–O": 10, "La–O": 8}}, "neighbours_Å": "O 1.96, O 1.96, O 2.00, O 2.02, O 2.07, O 2.07", "guest's_Bader_charge_e": 2.96, "cell's_moment_μB": 0, "film's_strain_energy_eV": 15.39, "atoms_within_3.6_Å_of_the_guest_xyz": "O 1.01 -0.26 -1.65; O -1.42 0.81 -1.08; O -0.33 1.66 1.07; O 1.81 0.51 0.72; O -0.31 -1.10 1.72; O -0.71 -1.85 -0.62; Hf 1.37 2.21 1.99; Hf -1.87 -2.49 1.11; La 3.06 0.82 -1.28; O -3.25 -1.05 0.58; La -1.97 2.92 -0.10; O 1.09 2.68 -2.14"}, "highest_top": {"distance_from_the_lowest_site_Å": 5.7, "film's_bonds_changed_since_then": {"broken": {"Hf–O": 9, "La–O": 33}, "made": {"Hf–O": 12, "La–O": 35}}, "neighbours_Å": "O 1.84, O 1.87, O 1.90, O 1.93, O 2.38", "guest's_Bader_charge_e": 2.83, "cell's_moment_μB": 0, "highest_filled_level": {"over_the_film's_valence_edge_eV": -0.4, "share_on_the_guest": 0.01}, "lowest_empty_level": {"over_the_film's_valence_edge_eV": 3.06, "share_on_the_guest": 0.32}, "film's_strain_energy_eV": 18.96, "atoms_within_3.6_Å_of_the_guest_xyz": "O 0.84 1.59 -0.39; O 0.08 -1.24 -1.40; O 1.29 -0.60 1.27; O -1.14 0.82 1.32; O -1.92 0.50 -1.32; Hf 2.66 1.27 0.94; La -0.86 -2.96 0.38; Hf -0.37 2.79 1.37; O 1.22 1.84 2.37; O 0.05 1.41 -3.09; O -1.13 -1.88 2.60; O 3.34 0.27 -0.73; Hf -0.61 -0.55 -3.41; O -2.90 -2.03 0.13"}, "hops": [{"top_eV": 7.26, "top_is": "the highest point of a pull or a band, as no saddle converged", "neighbours_at_the_top_Å": "O 1.92, O 1.92, O 1.96, O 1.97, O 1.99, O 2.37", "next_site_eV": 4.31, "neighbours_there_Å": "O 1.91, O 1.98, O 1.99, O 2.01, O 2.02, O 2.04", "guest_moves_Å": 4.6, "film's_largest_move_Å": 3.2, "lesser_sites_passed": 6}, {"top_eV": 7.48, "top_is": "the highest point of a pull or a band, as no saddle converged", "neighbours_at_the_top_Å": "O 1.84, O 1.87, O 1.90, O 1.93, O 2.38", "next_site_eV": 2.37, "neighbours_there_Å": "O 1.90, O 1.92, O 1.96, O 2.02, O 2.08, O 2.16", "guest_moves_Å": 0.7, "film's_largest_move_Å": 3.0, "lesser_sites_passed": 2}, {"top_eV": 7.14, "neighbours_at_the_top_Å": "O 1.82, O 1.85, O 1.85, O 1.97, O 2.71, La 2.91", "next_site_eV": 3.99, "neighbours_there_Å": "O 1.81, O 1.89, O 1.92, O 2.04, O 2.05", "guest_moves_Å": 2.4, "film's_largest_move_Å": 2.7, "lesser_sites_passed": 1}, {"top_eV": 6.91, "top_is": "the highest point of a pull or a band, as no saddle converged", "neighbours_at_the_top_Å": "O 1.88, O 1.89, O 1.95, O 1.98, O 2.01, O 2.80", "next_site_eV": 4.17, "neighbours_there_Å": "O 1.83, O 1.87, O 1.92, O 2.02, O 2.02", "guest_moves_Å": 3.3, "film's_largest_move_Å": 2.8, "lesser_sites_passed": 2}, {"top_eV": 6.89, "top_is": "the highest point of a pull or a band, as no saddle converged", "neighbours_at_the_top_Å": "O 1.89, O 1.92, O 1.98, O 1.99, O 2.07, O 2.46, O 2.61", "next_site_eV": 4.26, "neighbours_there_Å": "O 1.94, O 1.95, O 1.96, O 1.99, O 2.02, O 2.14", "guest_moves_Å": 0.5, "film's_largest_move_Å": 3.3, "lesser_sites_passed": 3}, {"top_eV": 6.53, "top_is": "the highest point of a pull or a band, as no saddle converged", "neighbours_at_the_top_Å": "O 1.81, O 1.84, O 1.92, O 1.94, O 2.57, O 2.81", "next_site_eV": 3.9, "neighbours_there_Å": "O 1.86, O 1.89, O 1.95, O 1.96, O 2.11", "guest_moves_Å": 3.4, "film's_largest_move_Å": 3.2, "lesser_sites_passed": 4}], "film's_bonds_changed_at_the_end": {"broken": {"Hf–O": 15, "La–O": 25}, "made": {"Hf–O": 18, "La–O": 26}}, "lasting_change_in_the_film_eV": -0.11}}}, "doubts": ["Some of these results are doubtful; see the notes after them."], "notes_on_the_results": {"doubts": ["In the single step over the highest top in cell 1, one of the film's atoms moves 1.2 Å, and the guest only 0.4 Å. That may be what frees the guest, or a lower chain may avoid it.", "The highest top in cell 2 is the highest point of a pull or a band, as no saddle converged, so it's rough, and more often too high than too low.", "In cell 2 the guest leaves the film damaged, so a lower way probably exists, which may be a collective one."]}, "run_times": ["further relaxations at one charge, in r²SCAN at the searches' cutoff, in our DFT code, 2 runs (111 atoms): 118 to 121 s each on one H100.", "a stretch of the search for hops, in r²SCAN at the searches' cutoff, in our DFT code, 4 runs (111 atoms): 472 to 2,231 s each on one H100.", "searches for saddles and their ends with a learned potential, and not DFT, 4 runs (111 atoms): 896 to 1,023 s each on one shared H100.", "bands that could complete a lower chain, in r²SCAN at the searches' cutoff, in our DFT code (111 atoms): 62 s on one H100.", "single points in r²SCAN, with the search for lower states, in our DFT code, 8 runs (110 to 111 atoms): 411 to 1,650 s each on 8 vCPUs (AMD EPYC 9755).", "single points in r²SCAN, then r²SCAN+rVV10, then PBEsol, with the search for lower states, in our DFT code, 4 runs (111 atoms): 279 to 361 s each on 8 vCPUs (AMD EPYC 9755).", "single points in HSE06, then DD-PBE0, with the search for lower states, in our DFT code, 4 runs (111 atoms): 22 to 28 s each on one H100.", "relaxations of the film with the guest taken out, in r²SCAN at the searches' cutoff, in our DFT code, 2 runs (110 atoms): 1,638 to 2,111 s each on 4 vCPUs (AMD EPYC 9755).", "single point with r²SCAN, then the RPA, in our DFT code, 2 runs (111 atoms): 59 to 63 s each on one H100."]}